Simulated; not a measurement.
{"formula": "MgSnO3", "space_group": "R3c", "property": "point defect", "of": {"defect": "interstitial Mg"}, "method": {"name": "r²SCAN supercell at one k-point, searched from several starting structures in PBEsol, corrected for its size, and set against HSE06's band edges", "program": "VASP 6.6.1, with our DFT code for the band edges and the permittivity, and pydefect 0.10.1 for the correction", "known_error": "This sort of defect wasn't checked systematically, but donors' levels deeper than 0.1 eV were 0.4 eV from measured ones on average, and anion vacancies' 0.6 eV; formation energies were 0.5 eV off for Schottky and Frenkel pairs, nearly all in halides, and a like calculation of neutral oxygen vacancies was 0.8 eV off."}, "notes": ["Charges from +2 to 0 were calculated, in a supercell of 80 atoms whose images lie 10.5 Å apart. There, at one mean-value k-point, away from Γ, VASP relaxed six defect structures with PBEsol, and then, with r²SCAN, the best at each charge that the defect held. A relaxation stops, often at its first step in the second functional, once it is predicted to gain under 4 meV more in the first or 8 meV in the second, and that gain is counted. One that runs out of steps may have up to 50 meV left. The size correction (after Kumagai and Oba) uses a static permittivity of 9.7 to 12.4 by axis.", "Only its likeliest places were calculated, so a lower one may have been missed. Only the nearest neighbours are listed, so longer bonds may be left out. HSE06 often makes so wide a gap too narrow, by a few tenths of an eV or, in the widest, by over 2 eV, so levels may lie further from one edge or both than is given, and one just inside the true gap may be missed. The edges' error also passes into the formation energies of charged states, and of those with a shallow or localised carrier.", "The remaining notes are on the crystal's structure and ground state.", "The gap in r²SCAN is typically 20 to 30% too narrow, by our tests."], "caution": "Some of these results are doubtful; see the notes after them.", "structure": {"cell": {"a": 5.238, "c": 14.04}, "sites": [["Mg", "6a", 0, 0, 0], ["Sn", "6a", 0, 0, 0.2091], ["O", "18b", 0.0355, 0.3635, 0.2741]], "relaxed_in": "r²SCAN", "starting_structure": "a calculated one from the Alexandria database"}, "values": {"host_band_gap_eV": 4.14, "stable_charges": [2, 1, 0], "further_charges_may_be_stable": true, "transition_levels": [{"charges": "+2/+1", "above_valence_band_eV": 3.98, "below_conduction_band_eV": 0.16, "kind": "shallow donor"}, {"charges": "+1/0", "above_valence_band_eV": 4.1, "below_conduction_band_eV": 0.04, "kind": "shallow donor"}], "formation_energy_with_fermi_level_at_valence_band_top_eV": {"+2": -4.08, "+1": -0.09, "0": 4.01}, "formation_energy_with_fermi_level_in_mid_gap_eV": 0.07, "growth_for_these_energies": {"favours_the_defect": "most", "chemical_potentials_from_elements_at_0_K_eV": {"Mg": -3.18}, "in_equilibrium_with": ["the phases into which the crystal would decompose, in its place", "elemental Sn", "solid Mg₂SnO₄ from Alexandria"]}, "opposite_growth": {"chemical_potentials_from_elements_at_0_K_eV": {"Mg": -4.88}, "in_equilibrium_with": ["the phases into which the crystal would decompose, in its place", "O₂ gas at 1000 K and 1 bar", "solid SnO₂ from the Materials Project"], "adds_to_formation_energy_eV": 1.7}}, "ground_state": {"method": "r²SCAN", "program": "our DFT code", "energy_above_hull_meV_per_atom": 6, "magnetic_order": "none"}, "notes_on_the_results": {"notes": ["Aligned by the mean electrostatic potential, HSE06's valence-band top lies 0.81 eV below r²SCAN's, and its conduction-band bottom 0.13 eV above r²SCAN's, whose gap is 3.20 eV with the supercell's settings. These values leave out spin–orbit coupling, which hardly changes the ground state's gap. Unless it is said below, a deep level stays put while those edges move, so its depth changes by that edge's shift.", "The level (+2/+1) is shallow: no deeper state of its electron was found by a search that began in PBEsol, and a hydrogen-like model with a calculated band mass of 0.33 free-electron masses binds it by roughly 0.16 eV. The level (+1/0) is shallow: no deeper state of its electron was found by a search that began in PBEsol, and a hydrogen-like model with a calculated band mass of 0.33 free-electron masses binds it by roughly 0.04 eV.", "At a charge of +2, it has 6 O at 2.05 Å and 1 Mg at 2.36 Å.", "These energies put the crystal 6 meV per atom above its competing phases of other formulas, which is within the functional's error, so it is taken as level with them, which narrows the chemical potentials' range or fixes them. From its element at 0 K, whatever else that would form, it costs 3.18 eV less.", "No run was made at a negative charge, since the search stops where PBEsol shows no level of the defect's own for more electrons, so such a state isn't ruled out.", "O₂ is taken as no richer than at 1000 K and 1 bar, and all else is at 0 K. With the Fermi level less than 2.04 eV above the valence-band top its energy is below zero, so it would form until it had pushed the Fermi level back."]}, "run_times": {"this_property": ["Our DFT code, r²SCAN single point (10 atoms, 108 k-points): 7 s on 4 vCPUs (AMD EPYC).", "Our DFT code, HSE06 single point with band energies (10 atoms, 4×4×4 k-mesh, bands at 2 k-points): 19 s on 16 vCPUs (AMD EPYC).", "Our DFT code, r²SCAN single point with band energies (10 atoms, 196 k-points, bands at 4 k-points): 9 s on 4 vCPUs (AMD EPYC).", "Our DFT code, r²SCAN DFPT Γ-point phonons, permittivity and Born charges with their ground state (10 atoms, 108 k-points, further k-points of its own for the field's response): 22 s on 16 vCPUs (AMD EPYC).", "pydefect, finite-size charge corrections, 9 runs: 2 to 3 s each on 4 vCPUs (Intel Xeon), summing to 20 s.", "Its runs, timed or not, include those on the perfect crystal, and any on an element, but not those behind its hull of competing phases."]}}